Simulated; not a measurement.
{"formula": "HgZnS2", "space_group": "Cm", "property": "Seebeck coefficient against doping and temperature", "of": {"carriers": "holes"}, "method": {"name": "Boltzmann equation at a constant relaxation time, on HSE06's bands with spin–orbit coupling, as our own script fitted them to its levels and r²SCAN's", "program": "The DFT code and BoltzTraP2 26.3.1", "known_error": "In our tests on 16 doped crystals with gaps under 1 eV in r²SCAN, it missed 66 measured coefficients by 20 μV/K in the median, and nine in ten by under 70."}, "notes": ["BoltzTraP2 interpolated the bands from 346 k-points that symmetry leaves distinct, and misses further points near the edges by about 2 meV.", "Each mass is that of one parabolic band with as many holes and the same conductivity or Seebeck coefficient.", "The values without an axis are for grains of all orientations side by side. In so low a symmetry the axes are the conductivity's principal ones, which are found anew at each doping and temperature.", "While one sign of carrier conducts, the coefficient depends on how the relaxation time changes with energy, and not on its length. The second set of values has scattering in proportion to the density of states, which in doped crystals missed measurements by more, nearly always falling short, and sometimes had the wrong sign.", "Doping only moves the Fermi level in the static crystal's bands, which is crude at 10²¹ per cm³. Phonon drag and polarons are left out, and whether the crystal can be so doped or so heated isn't calculated."], "caution": "Some of these results are doubtful; see the notes after them.", "structure": {"cell": {"a": 13.21, "b": 3.96, "c": 6.98, "beta": 99.4}, "sites": [["Hg", "2a", 0, 0, 0], ["Hg", "2a", 0.2428, 0, 0.7271], ["Zn", "2a", 0.4916, 0, 0.4785], ["Zn", "2a", 0.7483, 0, 0.2392], ["S", "2a", 0.1968, 0, 0.0686], ["S", "2a", 0.4386, 0, 0.7799], ["S", "2a", 0.6703, 0, 0.5165], ["S", "2a", 0.9279, 0, 0.317]], "relaxed_in": "r²SCAN", "starting_structure": "a calculated one from the Alexandria database"}, "values": {"net_doping_per_cm3": [1e+18, 1e+19, 1e+20, 1e+21], "seebeck_coefficient_microvolt_per_K": {"300 K": [475, 282, 128, 58], "600 K": [608, 412, 232, 105], "900 K": [689, 491, 301, 141]}, "seebeck_coefficient_with_scattering_by_density_of_states_microvolt_per_K": {"300 K": [404, 211, 55, 20], "600 K": [510, 314, 134, 45], "900 K": [582, 386, 199, 73]}, "seebeck_coefficient_by_axis_microvolt_per_K": {"best conducting": {"300 K": [461, 268, 108, 53], "600 K": [582, 386, 208, 98], "900 K": [666, 469, 280, 135]}, "second": {"300 K": [494, 300, 144, 58], "600 K": [627, 430, 247, 100], "900 K": [695, 498, 305, 133]}, "third": {"300 K": [552, 360, 203, 68], "600 K": [686, 488, 294, 123], "900 K": [743, 544, 347, 162]}}, "conductivity_over_relaxation_time_1e18_per_ohm_m_s": {"300 K": [0.047, 0.46, 3.8, 29], "600 K": [0.036, 0.36, 3.4, 28], "900 K": [0.031, 0.31, 3.0, 26]}, "conductivity_over_relaxation_time_by_axis_1e18_per_ohm_m_s": {"best conducting": {"300 K": [0.099, 0.96, 7.2, 38], "600 K": [0.065, 0.64, 5.6, 37], "900 K": [0.05, 0.49, 4.6, 36]}, "second": {"300 K": [0.032, 0.32, 3.0, 28], "600 K": [0.029, 0.29, 2.9, 26], "900 K": [0.027, 0.27, 2.6, 23]}, "third": {"300 K": [0.0098, 0.1, 1.3, 20], "600 K": [0.015, 0.15, 1.6, 20], "900 K": [0.018, 0.18, 1.8, 19]}}, "undoped_seebeck_coefficient_microvolt_per_K": {"900 K": -571}, "undoped_seebeck_coefficient_with_scattering_by_density_of_states_microvolt_per_K": {"900 K": -846}, "undoped_seebeck_coefficient_by_axis_microvolt_per_K": {"best conducting": {"900 K": -415}, "second": {"900 K": -642}, "third": {"900 K": -680}}, "undoped_conductivity_over_relaxation_time_1e18_per_ohm_m_s": {"900 K": 0.00041}, "undoped_conductivity_over_relaxation_time_by_axis_1e18_per_ohm_m_s": {"best conducting": {"900 K": 0.00044}, "second": {"900 K": 0.00041}, "third": {"900 K": 0.00037}}, "undoped_carriers_of_each_sign_per_cm3": {"900 K": 2200000000000000.0}, "fermi_level_below_the_valence_band_top_eV": {"300 K": [-0.08, -0.02, 0.07, 0.24], "600 K": [-0.23, -0.11, 0.03, 0.23], "900 K": [-0.41, -0.23, -0.04, 0.2]}, "conductivity_mass_in_electron_masses": {"300 K": [0.6, 0.61, 0.73, 0.99], "600 K": [0.77, 0.78, 0.83, 1.0], "900 K": [0.9, 0.9, 0.93, 1.1]}, "seebeck_mass_in_electron_masses": {"300 K": [0.87, 0.88, 1.1, 2.0], "600 K": [1.2, 1.2, 1.4, 1.9], "900 K": [1.5, 1.5, 1.6, 1.9]}, "highest_power_factor_over_relaxation_time_1e10_W_per_m_K2_s": {"300 K": 9.6, "600 K": 30, "900 K": 52}, "doping_at_that_power_factor_per_cm3": {"300 K": 1e+21, "600 K": 1e+21, "900 K": 1e+21}, "seebeck_coefficient_at_that_power_factor_microvolt_per_K": {"300 K": 58, "600 K": 107, "900 K": 141}, "with_a_coefficient_of_at_least_100_microvolt_per_K": {"highest_power_factor_over_relaxation_time_1e10_W_per_m_K2_s": {"300 K": 7.5}, "doping_at_that_power_factor_per_cm3": {"300 K": 2e+20}, "seebeck_coefficient_at_that_power_factor_microvolt_per_K": {"300 K": 100}}, "gap_of_these_bands_eV": 1.52}, "ground_state": {"method": "r²SCAN", "program": "dft", "energy_above_hull_meV_per_atom": 29, "magnetic_order": "none"}, "notes_on_the_results": {"notes": ["The bands are r²SCAN's, corrected by a fit to HSE06's own levels at 44 k-points. Near the edges the fit misses a point that is left out of it by about 5 meV, on average.", "The bands have a gap of 1.52 eV, against a gap of 0.89 eV in r²SCAN with spin–orbit coupling.", "Within 0.3 eV of their top, the valence bands have maxima at Γ (one valley), at Γ (one valley, 0.09 eV lower) and at Γ (one valley, 0.23 eV lower).", "The undoped values hang on the gap, and the coefficient above all on the assumption that electrons and holes have the same relaxation time. At 900 K they hold only for a perfect crystal, since a real one's defects can outnumber so few carriers. At 900 K the coefficient can be tens of μV/K off, since the sums count no state over 18 kT from the Fermi level. At 300 and 600 K the gap is too wide for the sums to give them.", "The highest power factor is sought among the dopings of 10¹⁷ to 10²¹ per cm³ that give the coefficient the carriers' own sign, and leave the Fermi level within 0.5 eV of the gap. At 300 and 900 K it is still rising at one of those limits. At 300 K its coefficient is under 100 μV/K in size, so the carriers' own conduction of heat would leave a poor thermoelectric.", "The remaining notes are on the crystal's structure and ground state.", "Without spin–orbit coupling, a narrow gap in r²SCAN of a compound of Sb, Te, Hg or Tl can be too wide as well as too narrow."]}, "run_times": {"this_property": ["r²SCAN+SOC single point with band energies, 5 runs (8 atoms, 120 k-points): from 15 s (bands at 12 k-points) to 58 s (bands at 150 k-points) on 16 vCPUs, summing to 2.7 min.", "Gaussian-process model of a hybrid's correction to the bands, 3 runs: 2 to 3 s each on 4 vCPUs (AMD EPYC), summing to 7 s.", "HSE06+SOC single point with band energies, 2 runs (8 atoms, 30 k-points, light settings): 2.1 min (bands at 14 k-points) and 3.6 min (bands at 18 k-points) on 16 vCPUs (Intel Xeon).", "BoltzTraP2, band interpolation and Boltzmann transport (8 atoms, 12 bands, 346 irreducible k-points): 32 s on 4 vCPUs (AMD EPYC).", "BoltzTraP2, band interpolation and search for valleys (8 atoms, 12 bands, 346 irreducible k-points): 24 s on 4 vCPUs (AMD EPYC).", "Together these used 2.3 vCPU-hours."]}}